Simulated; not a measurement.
{"formula": "PbCuF4", "space_group": "I4/mcm", "property": "Bader charges", "method": {"name": "r²SCAN+U (U = 3 eV on Cu), with Bader's analysis of the density", "program": "our DFT code", "known_error": "In our tests on over 100 crystals, our DFT code's and VASP's mean charges of an element differed by 0.01 e in the median, and by about 0.3 e at most, in perchlorates, where our DFT code's match a calculation with all the electrons."}, "notes": ["A Bader charge is not an oxidation state: in a salt it's usually smaller, and in an alloy it also counts how the atoms share the space.", "Our own script averages the atoms' charges, and gives any maximum of the density on a bond between two like atoms of a non-metal or metalloid to those atoms.", "The values leave out spin–orbit coupling.", "The remaining notes are on the crystal's structure and ground state.", "In our tests on five chlorides and bromides, the gap in r²SCAN with a U was up to 1.5 eV too narrow. We have tested no fluoride, whose gap may be several eV too narrow.", "r²SCAN+U can choose the wrong magnetic order, or give one to a crystal that really has none.", "Where Cu is beyond divalent, the gap and the moments can be false: r²SCAN with a U gave both to LaCuO₃, whose films are paramagnetic metals (Wang et al., arXiv:2504.07369, 2025)."], "caution": "The crystal's structure or ground state is in some doubt; see the notes after the results.", "values": {"mean_charges_e": {"Pb": 1.65, "Cu": 1.4, "F": -0.76}, "mean_basin_volumes_Å3": {"Pb": 19.9, "Cu": 11.0, "F": 14.2}}, "structure": {"cell": {"a": 5.71, "c": 10.816}, "sites": [["Pb", "4a", 0, 0, 0.25], ["Cu", "4d", 0, 0.5, 0], ["F", "16l", 0.1692, 0.6692, 0.1215]], "relaxed_in": "r²SCAN+U (U = 3 eV on Cu)", "starting_structure": "a calculated one, made by putting other elements into a structure from the Materials Project or the Crystallography Open Database and relaxing it with the learned potential PET-OMat"}, "ground_state": {"method": "r²SCAN+U", "program": "our DFT code", "energy_above_hull_meV_per_atom": 7, "magnetic_order": "antiferromagnetic"}, "notes_on_the_results": {"notes": ["The remaining notes are on the crystal's structure and ground state.", "Learned potentials relaxed some other structures of this formula and put them higher, and DFT didn't calculate them, so one may still be lower."]}, "run_times": {"this_property": ["Our DFT code, r²SCAN+U single point with Bader charges (24 atoms, 128 k-points, spin-polarised): 44 s on 16 vCPUs (Intel Xeon)."]}}